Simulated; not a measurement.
{"formula": "Ba2Mg2Bi3", "space_group": "C2/m", "property": "relaxed structure and formation energy", "method": {"name": "r²SCAN+rVV10", "program": "our DFT code"}, "notes": ["A learned potential took the relaxation's first steps, and DFT finished it. No distortion of lower symmetry was looked for, except any that an order of spins or orbitals brings, so the crystal may be unstable against one.", "The values with spin–orbit coupling rest on a further run, with no atom moved. All the others leave it out. In our tests on six compounds, our DFT code and VASP differed by 0.01 eV per atom on average in the coupling's effect on the formation energy.", "The hull is built from a list of measured and predicted phases of these elements, in the same method. Most of those were relaxed by a learned potential and then loosely by DFT, which in a few left the potential's cell as it was.", "Without spin–orbit coupling, which lowers free atoms of Tl, Pb, Bi and Po, the cohesive energy is too high.", "A label such as Ba1 counts that element's sites, in the structure's order.", "The formation energy is relative to bcc Ba, hcp Mg and rhombohedral Bi.", "Our list of phases has no other structure of this formula, so none was compared.", "Its two gaps alone don't show whether spin–orbit coupling has inverted the bands.", "Without spin–orbit coupling, the gap in r²SCAN+rVV10 of a compound of Pb, Bi or Po can be far wider than the real one, as it is in PbTe and Bi₂Te₃.", "With spin–orbit coupling a gap in r²SCAN+rVV10 is usually too narrow, unless the bands are inverted, so it needn't be nearer the real one than the gap without."], "caution": "Some of these results are doubtful; see the notes after them.", "values": {"formation_energy_eV_per_atom": -0.88, "energy_above_hull_meV_per_atom": 3, "cohesive_energy_eV_per_atom": 3.13, "band_gap_eV": 0.28, "gap_is_direct": false, "least_direct_gap_eV": 0.35, "density_g_per_cm3": 6.3, "volume_Å3_per_atom": 35.76, "magnetic_order": "none", "formation_energy_with_spin_orbit_eV_per_atom": -0.863, "band_gap_with_spin_orbit_eV": 0.06, "least_direct_gap_with_spin_orbit_eV": 0.06, "dimensions_of_bonding": 3, "is_polar": false, "nearest_neighbours_Å": {"Mg–Bi": 2.89, "Bi–Bi": 3.02, "Ba–Bi": 3.52}, "neighbours": {"Ba1": "7 Bi at 3.62 to 3.79 Å and 3 Mg (2 at 3.87 and 1 at 3.89 Å)", "Ba2": "6 Bi (1 at 3.52, 3 at 3.53 and 2 at 3.55 Å) and 3 Mg (2 at 4.06 and 1 at 4.11 Å)", "Mg1": "4 Bi (1 at 2.97, 2 at 2.98 and 1 at 3.00 Å), 3 Mg (1 at 3.47 and 2 at 3.51 Å) and 3 Ba (1 at 3.89 and 2 at 4.06 Å)", "Mg2": "4 Bi (1 at 2.89, 2 at 2.95 and 1 at 3.06 Å), 2 Mg at 3.51 Å and 3 Ba (2 at 3.87 and 1 at 4.11 Å)", "Bi1": "4 Mg (2 at 2.95, 1 at 2.97 and 1 at 3.00 Å) and 3 Ba at 3.53 Å", "Bi2": "3 Mg (1 at 2.89 and 2 at 2.98 Å) and 4 Ba (1 at 3.52, 1 at 3.62 and 2 at 3.63 Å)", "Bi3": "1 Bi at 3.02 Å, 1 Mg at 3.06 Å and 6 Ba (2 at 3.55, 2 at 3.69 and 2 at 3.79 Å)"}, "lowest_mixture_of_other_formulas": [{"formula": "Ba2MgBi2", "space_group": "Ibam", "share_of_atoms": 0.357, "formation_energy_eV_per_atom": -1.025, "structure_is_by_analogy": true}, {"formula": "BaMg2Bi2", "space_group": "P-3m1", "share_of_atoms": 0.357, "formation_energy_eV_per_atom": -0.792, "structure_is_from": "the Materials Project"}, {"formula": "BaMgBi2", "space_group": "Imm2", "share_of_atoms": 0.286, "formation_energy_eV_per_atom": -0.819, "structure_is_from": "our own calculations"}], "energy_above_that_mixture_meV_per_atom": 3}, "structure": {"cell": {"a": 18.401, "b": 4.911, "c": 13.713, "beta": 126.1}, "sites": [["Ba", "4i", 0.1052, 0, 0.4526], ["Ba", "4i", 0.2344, 0, 0.8361], ["Mg", "4i", 0.0852, 0, 0.1536], ["Mg", "4i", 0.4641, 0, 0.1851], ["Bi", "4i", 0.1131, 0, 0.9614], ["Bi", "4i", 0.3437, 0, 0.6944], ["Bi", "4i", 0.4202, 0, 0.3686]], "relaxed_in": "r²SCAN+rVV10", "before_relaxation": {"source": "a calculated one from the Alexandria database", "space_group": "C2/m", "cell": {"a": 18.634, "b": 4.983, "c": 13.897, "beta": 126.18}, "sites": [["Ba", "4i", 0.103, 0, 0.4494], ["Ba", "4i", 0.2351, 0, 0.8369], ["Mg", "4i", 0.0852, 0, 0.1537], ["Mg", "4i", 0.464, 0, 0.186], ["Bi", "4i", 0.1132, 0, 0.961], ["Bi", "4i", 0.3428, 0, 0.6938], ["Bi", "4i", 0.4191, 0, 0.3685]]}}, "notes_on_the_results": {"notes": ["With a gap as narrow as this crystal's, r²SCAN+rVV10 can put the wrong valley lowest, as it does in Ge.", "The relaxed crystal is itself among the listed phases, one from Alexandria.", "No moments survive from a start with parallel spins.", "The band gap is indirect, from a point near k = (0.53, 0, 0.13) to a point near k = (0.12, 0, 0.24). At their nearest, the two edges' k-points lie 0.15 Å⁻¹ apart. The least direct gap lies at a point near k = (0.19, 0, 0.22). Here k is in the reciprocal axes of the conventional cell."], "on_the_method": {"known_error": "On compounds with a large volume per atom in our tests, it missed measured formation enthalpies by 0.06 eV per atom and volumes by 1.7% on average. Its competing phases and elements may have used any of our builds. Put on one zero, their energies agreed within 0.13 meV per atom in nine of ten, but about one magnetic run in fifty ended in another state."}}, "run_times": {"relaxation_and_ground_state": ["The learned potential PET-MAD, first guess at the structure, which DFT may not use (14 atoms): 9 s on 4 vCPUs (Intel Xeon).", "Our DFT code, r²SCAN+rVV10 single point, 2 runs (14 atoms): 17 s (30 k-points) and 20 s (20 k-points, spin-polarised) on 4 vCPUs (AMD EPYC).", "Our DFT code, r²SCAN+rVV10 relaxation, 2 runs (14 atoms): 9 s (80 k-points, 2 steps) and 15 s (40 k-points, 8 steps) on 16 vCPUs (AMD EPYC).", "Our DFT code, r²SCAN+rVV10 single point with band energies, 4 runs (14 atoms, 54 k-points): from 11 s (bands at 29 k-points) to 19 s (bands at 90 k-points) on 16 vCPUs (AMD EPYC), summing to 54 s.", "Our DFT code, r²SCAN+rVV10+SOC single point with band energies, 2 runs (14 atoms, 30 k-points): 25 s (bands at 15 k-points) and 49 s (with a search for the band edges over many further k-points) on 16 vCPUs (AMD EPYC).", "Together these used 44 vCPU-minutes."]}}